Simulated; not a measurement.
{"formula": "Sn3GeO8", "space_group": "Immm", "property": "point defect", "of": {"defect": "Sn vacancy", "site": ["Sn", "4f", 0.2494, 0.5, 0]}, "method": {"name": "HSE06 supercell at one k-point, with the atoms relaxed from where r²SCAN left them after a search in PBEsol, and corrected for its size, with r²SCAN's changes of energy in a larger supercell of 252 atoms", "program": "VASP 6.6.1, with our DFT code for the band gap and the permittivities, and pydefect 0.10.1 for the correction", "known_error": "This sort of defect wasn't checked systematically, but donors' levels deeper than 0.1 eV were 0.3 eV from measured ones on average, and anion vacancies' 0.5 eV; those tests had no larger supercell and no relaxation in the hybrid."}, "notes": ["An element's sites are numbered in the order in which the structure lists them.", "The remaining notes are on the crystal's structure and ground state.", "The gap of an oxide of Zn, Cd, In or tetravalent Sn in r²SCAN is often half the real one."], "caution": "Some of these results are doubtful; see the notes after them.", "structure": {"cell": {"a": 6.239, "b": 6.609, "c": 6.627}, "sites": [["Sn", "2a", 0, 0, 0], ["Sn", "4f", 0.2494, 0.5, 0], ["Ge", "2b", 0, 0.5, 0.5], ["O", "4g", 0, 0.3028, 0], ["O", "4h", 0, 0.2028, 0.5], ["O", "8m", 0.2675, 0, 0.1874]], "relaxed_in": "r²SCAN", "starting_structure": "an ordered model of a disordered alloy, made by putting other elements into a structure from the Materials Project or the Crystallography Open Database and relaxing it with the learned potential PET-OMat"}, "values": {"stable_charges": null, "transition_levels": null}, "ground_state": {"method": "r²SCAN", "program": "our DFT code", "energy_above_hull_meV_per_atom": 35, "magnetic_order": "none"}, "notes_on_the_results": {"notes": ["Charges from +4 to −4 were calculated, in a supercell of 96 atoms whose images lie 11.2 Å apart. There, at one mean-value k-point, away from Γ, VASP relaxed 153 defect structures with PBEsol, and then, with r²SCAN, the best at each charge that the defect held. A relaxation stops, often at its first step in the second functional, once it is predicted to gain under 4 meV more in the first or 8 meV in the second, and that gain is counted. One that runs out of steps may have up to 50 meV left. The size correction (after Kumagai and Oba) uses a static permittivity of 10.2 to 13.8 by axis. Each of two sites of Sn had its own search through the charges. The numbers here are for the site Sn2, on which the defect costs least in r²SCAN, to within 0.1 eV, in mid-gap.", "VASP then relaxed the perfect cell and ten of the defect's structures in HSE06, on the same lattice. The perfect cell's atoms moved by up to 0.01 Å, which gained 0.01 eV, and the defect's structures were given the same moves beforehand. The valence-band top is the perfect cell's highest level, moved by r²SCAN's step from its k-point to the true top. The gap of 2.89 eV is HSE06's by our DFT code on r²SCAN's structure, plus the 0.02 eV by which relaxing widened it at the cell's k-point. These values leave out spin–orbit coupling, which hardly changes the ground state's gap.", "With r²SCAN, VASP also relaxed the states that are stable or nearly so in a larger supercell, of 252 atoms whose images lie 14.6 Å apart, and corrected them likewise. That changed their energies by −0.20 eV at +4, −0.17 eV at +3, +0.03 eV at +2, +0.07 eV at +1, +0.05 eV at 0, +0.01 eV at −1, −0.08 eV at −2, −0.11 eV at −3 and −0.16 eV at −4. HSE06 wasn't run in that cell, and its energies at those charges are given the same changes. A still larger cell might move a level by up to as much again, either way.", "Its levels in HSE06 aren't settled, since not every run finished soundly.", "Counting from the valence-band top, the study from r²SCAN's energies, in HSE06's gap of 2.87 eV on r²SCAN's structure, has (+3/+1) at 0.57 eV; (+1/0) at 1.32 eV; (0/−1) at 1.85 eV; (−1/−2) at 2.00 eV; (−2/−3) at 2.04 eV; (−3/−4) at 2.47 eV. Not all of that study's levels are settled.", "These further numbers aren't settled. By HSE06's own states, at +3, +1, 0, −1, −2, −3 and −4, (+3/+1) lies 0.44 eV above the valence-band top, (+1/0) lies 1.22 eV above the valence-band top, (0/−1) lies 0.91 eV below the conduction-band bottom, (−1/−3) lies 0.76 eV below the conduction-band bottom and (−3/−4) lies 0.55 eV below the conduction-band bottom."]}, "run_times": {"this_property": ["Our DFT code, r²SCAN single point (12 atoms, 4×4×4 k-mesh): 4 s on 4 vCPUs (AMD EPYC).", "Our DFT code, HSE06 single point (12 atoms, 4×4×4 k-mesh): 16 s on 16 vCPUs (AMD EPYC).", "Our DFT code, r²SCAN single point with band energies (12 atoms, 5×5×5 k-mesh, bands at 4 k-points): 7 s on 4 vCPUs (AMD EPYC).", "Our DFT code, r²SCAN DFPT Γ-point phonons, permittivity and Born charges with their ground state (12 atoms, 108 k-points, further k-points of its own for the field's response): 29 s on 16 vCPUs (AMD EPYC).", "pydefect, finite-size charge corrections, 175 runs: 1 to 16 s each on 4 vCPUs, summing to 7.5 min.", "Its runs, timed or not, include those on the perfect crystal, and the semilocal search for the defect's structures."]}}